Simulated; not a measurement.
{"formula": "Sr2LaCu2GaO7", "space_group": "Ima2", "property": "lattice thermal conductivity", "of": {"temperature_K": 600}, "method": {"name": "the phonons' Boltzmann equation with three-phonon, four-phonon and isotope scattering but none by spins, and wave-like tunnelling between branches, on forces from r²SCAN", "program": "The DFT code, phono3py 4.13 and FourPhonon 1.3, with our own scripts for the force constants", "known_error": "In our test of r²SCAN near 300 K on 7 crystals with such strongly damped phonons, it was typically a factor of 1.4 from the measured value, and mostly too low. None of those was a metal or a magnet, or held hydrogen."}, "notes": ["The crystal is taken as perfectly ordered, and any mixing of its elements on one kind of site, as in a solid solution, would usually lower the conductivity, and greatly if their masses differ widely.", "The conductivity is a mean over directions, for the perfect lattice as it is at 0 K, whether or not that survives to this temperature.", "The force constants were fitted to the forces in 70 randomly displaced supercells, with Born charges found by perturbation theory with PBEsol+U, on the crystal as relaxed in that, with a U of 7 eV on Cu.", "The forces are those of the antiferromagnetic state that was calculated, at 0 K. Heat that the spins carry is left out, and so is their scattering of phonons. That scattering would lower the lattice's part, above all where the spins are disordered. In our test at 300 K, MnF₂, MnO and MnTe, and NiO and Fe₂O₃ with a U, came out at 0.7 to 1.4 times their measured conductivities, but Cr₂O₃ at 3.4 times.", "The strongest bonds set the cubic forces' share, which says little of a loosely held atom.", "The carriers' medians are weighted by the heat that each mode carries, and that of the free path needn't be the product of the other two. These medians follow whichever modes still carry the heat, so more scattering can raise them.", "Branches are counted from the lowest at each wavevector.", "The phonons' mesh has 210 wavevectors, and a listed mode's share of the heat is that of all its equivalent wavevectors together. The modes nearest Γ also stand for the longer waves that the mesh misses, so their shares, and those of the lowest frequencies, depend on the mesh.", "Tunnelling between branches is in the conductivity, and is left out of the shares of the heat and of the medians.", "The heat capacity and the diffusivity too are the vibrations' alone.", "Wavevectors q are in the reciprocal axes of the conventional cell. After ≡ comes the shortest equivalent one.", "The remaining notes are on the crystal's structure and ground state.", "r²SCAN can choose the wrong magnetic order, or give one to a crystal that really has none."], "caution": "Some of these results are doubtful; see the notes after them.", "values": {"conductivity_W_per_m_K": 1.8, "conductivity_by_axis_W_per_m_K": {"a": 1.4, "b": 1.7, "c": 2.1}, "isotopically_pure_conductivity_W_per_m_K": 1.8, "conductivity_in_100_nm_grains_W_per_m_K": 1.6, "conductivity_by_axis_within_one_100_nm_grain_W_per_m_K": {"a": 1.3, "b": 1.6, "c": 2.0}, "frequency_below_which_heat_is_carried_in_100_nm_grains_cm-1": {"50%": 71, "90%": 441}, "percent_of_heat_by_the_lowest_three_branches_in_100_nm_grains": 51, "lattice_thermal_diffusivity_mm2_per_s": 0.61, "isochoric_heat_capacity_MJ_per_m3_K": 2.92, "heat_carriers": {"median_free_path_nm": 5.1, "median_speed_km_per_s": 2.6, "median_lifetime_ps": 2.3, "percent_of_heat_capacity_that_carries_half_the_heat": 1.0}, "frequency_below_which_heat_is_carried_cm-1": {"50%": 62, "90%": 429}, "percent_of_heat_by_frequency_cm-1": {"0 to 50": 35, "50 to 100": 31, "100 to 150": 7, "150 to 200": 4, "200 to 250": 6, "250 to 300": 2, "300 to 350": 2, "350 to 400": 1, "400 to 450": 3, "450 to 500": 5, "over 500": 3}, "percent_of_heat_by_branch": {"1": 17, "2": 24, "3": 16, "4": 4, "5": 4, "6": 1, "7 to 78": 35}, "modes_that_carry_the_most_heat": [{"branch": 3, "at": "q = (1/3, 0, 0)", "equivalent_wavevectors": 2, "frequency_cm-1": 27, "speed_km_per_s": 5.5, "lifetime_ps": 19, "percent_of_heat": 4.3}, {"branch": 3, "at": "q = (1/3, 0, 1/7)", "equivalent_wavevectors": 4, "frequency_cm-1": 58, "speed_km_per_s": 5.3, "lifetime_ps": 3.9, "percent_of_heat": 3.4}, {"branch": 2, "at": "q = (1/3, 0, 0)", "equivalent_wavevectors": 2, "frequency_cm-1": 15, "speed_km_per_s": 3.2, "lifetime_ps": 43, "percent_of_heat": 3.3}, {"branch": 2, "at": "q = (1/3, 0, 1/7)", "equivalent_wavevectors": 4, "frequency_cm-1": 32, "speed_km_per_s": 3.1, "lifetime_ps": 8.3, "percent_of_heat": 2.5}, {"branch": 3, "at": "q = (0, 0, 1/7)", "equivalent_wavevectors": 2, "frequency_cm-1": 53, "speed_km_per_s": 5.5, "lifetime_ps": 4.4, "percent_of_heat": 2.5}, {"branch": 1, "at": "q = (1/3, 0, 0)", "equivalent_wavevectors": 2, "frequency_cm-1": 14, "speed_km_per_s": 2.9, "lifetime_ps": 36, "percent_of_heat": 2.3}, {"branch": 2, "at": "q = (1/3, 1/5, 1/7)", "equivalent_wavevectors": 8, "frequency_cm-1": 49, "speed_km_per_s": 2.7, "lifetime_ps": 4.6, "percent_of_heat": 2.1}, {"branch": 2, "at": "q = (1/3, 1/5, 0)", "equivalent_wavevectors": 4, "frequency_cm-1": 41, "speed_km_per_s": 3.1, "lifetime_ps": 4.7, "percent_of_heat": 1.9}], "heat_capacity_weighted_anharmonic_linewidth_percent_of_frequency": 6.3, "cubic_forces_at_classical_thermal_displacements_percent_of_harmonic": 27, "four_phonon_percent_of_heat_carrying_phonons_scattering": 14, "tunnelling_percent_of_conductivity": 36}, "structure": {"cell": {"a": 23.091, "b": 5.568, "c": 5.45}, "sites": [["Sr", "8c", 0.1532, 0.0179, 0], ["La", "4a", 0, 0, 0.0038], ["Cu", "8c", 0.078, 0.5012, 0.0041], ["Ga", "4b", 0.25, 0.5707, 0.9656], ["O", "4b", 0.25, 0.6263, 0.6219], ["O", "8c", 0.0679, 0.2481, 0.2528], ["O", "8c", 0.071, 0.7502, 0.7547], ["O", "8c", 0.1777, 0.0481, 0.5291]], "relaxed_in": "r²SCAN", "starting_structure": "a calculated one from the Materials Project"}, "ground_state": {"method": "r²SCAN", "program": "dft", "energy_above_hull_meV_per_atom": 0, "magnetic_order": "antiferromagnetic"}, "notes_on_the_results": {"notes": ["The conductivity would be 11% higher without four-phonon scattering, and unchanged in the relaxation-time approximation.", "Our own correction for the longest sound waves, which phono3py's mesh samples poorly, gives 5% of the conductivity.", "The grains' walls are taken to scatter every phonon. The conductivity in grains includes 0.63 W/(m K) of tunnelling, which was calculated again with the walls' scattering added to the modes' widths. The values by axis within one grain include tunnelling.", "Tunnelling isn't calculated again for the mean values without four-phonon scattering and with one isotope of each element, but is held at 0.63 W/(m K).", "By the fitted force constants, the lowest optical mode at Γ is 77 cm⁻¹, moving the atoms mostly along c, with 80% of its kinetic energy on Sr and 14% on Cu; and the lowest mode of the waves that double the cell, at the zone-boundary point q = (0, 0, 1) ≡ (1, 0, 0), is 36 cm⁻¹, moving the atoms mostly along c, with 37% of its kinetic energy on La, 26% on Cu, 23% on Sr and 14% on O. Under 40 cm⁻¹ the fit can be off by tens of cm⁻¹, and can hide a weak instability. A mode can be low because its atoms are heavy, so these shares needn't show which atom is held most loosely.", "At 600 K its phonons are strongly damped. Heat then also shifts their frequencies, which is left out, and can change the value by a third or more.", "A separate calculation of its harmonic spectrum, by frozen waves, found no imaginary mode at its own wavevectors.", "The remaining notes are on the crystal's structure and ground state.", "Without a U, the gap in r²SCAN of a compound with moments on an open d shell can be several times too narrow."]}, "run_times": {"this_property": ["Drawing of randomly displaced supercells: 2 s on 4 vCPUs (AMD EPYC).", "r²SCAN single point, 74 runs (spin-polarised): from 27 s (78 atoms, 6 k-points) to 3.6 min (130 atoms, 6 k-points) on 16 vCPUs, summing to 99 min.", "PBEsol+U single point (26 atoms, 25 k-points, spin-polarised): 52 s on 4 vCPUs (AMD EPYC).", "PBEsol+U search for the lowest filling of the orbitals (26 atoms, 9 k-points, spin-polarised, light settings): 40 s on 4 vCPUs (AMD EPYC).", "PBEsol+U single point (26 atoms, 25 k-points, spin-polarised): 43 s on 4 vCPUs (AMD EPYC).", "PBEsol+U single point, 2 runs (26 atoms, spin-polarised): 50 s (147 k-points) and 59 s (192 k-points) on 16 vCPUs (AMD EPYC).", "PBEsol+U relaxation (26 atoms, 64 k-points, spin-polarised, 8 steps): 75 s on 16 vCPUs (AMD EPYC).", "PBEsol+U single point with band energies, 2 runs (26 atoms, 147 k-points, spin-polarised): 79 s (bands at 55 k-points) and 1.9 min (bands at 124 k-points) on 16 vCPUs (AMD EPYC).", "PBEsol+U DFPT permittivity and Born charges with their ground state (26 atoms, 64 k-points, further k-points of its own for the field's response, spin-polarised): 4.3 min on 16 vCPUs (AMD EPYC).", "phono3py and FourPhonon, phonon Boltzmann transport with three-phonon scattering and randomly sampled four-phonon processes, after a fit of force constants to given forces (26 atoms, 210 three-phonon q-points): 17 min on 16 vCPUs (AMD EPYC).", "Together these used 34 vCPU-hours."]}}